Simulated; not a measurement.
{"formula": "C17H16O4S", "space_group": "Cc", "property": "orbital make-up of the electronic states", "method": {"name": "r²SCAN+rVV10, with Löwdin's projections of the states", "program": "our DFT code", "known_error": "In our tests on 61 crystals, our DFT code and VASP agreed within 0.05 eV on a centre and 1 point on a share nine times in ten, but another choice of orbitals often changes a share by 10 to 60% of itself, and typically moves a centre by 0.1 eV, or by 0.3 for an early metal's d and 0.7 for a metal's p."}, "notes": ["Our DFT code projects the states on free atoms' orbitals, made orthogonal by Löwdin's method, and our own script averages over energy, so counts and shares are approximate.", "A shell's centre is the mean energy of the middle 80% of its filled states, over all its element's atoms, and its marks are the means around their 10% and 90% points. Its count includes its share of the bonds, so a formally empty shell has one too.", "Energies are from the valence-band top, and states are counted down to −12 eV. A shell may have gaps between its marks, so its centre is a mean and needn't be a level. Weight in a distant band can pull a mark far out, and the centre too.", "The shares of the highest filled and the lowest empty state are means over any states that are degenerate with them. Those within 0.3 eV can differ, since a flatter band nearby can outweigh that state.", "The rest of the states lies in shells that aren't named, such as most elements' outer s, or in no orbital, as between the atoms.", "The remaining notes are on the crystal's structure and ground state.", "In a crystal of molecules, the gap in r²SCAN+rVV10 was typically 35 to 45% narrower than by G₀W₀ in our tests."], "caution": "Some of these results are doubtful; see the notes after them.", "structure": {"cell": {"a": 16.872, "b": 10.538, "c": 8.667, "beta": 107.88}, "sites": [["C", "4a", 0, 0.0048, 0], ["C", "4a", 0.0051, 0.3438, 0.1079], ["C", "4a", 0.0228, 0.4733, 0.1177], ["C", "4a", 0.0585, 0.0909, 0.1256], ["C", "4a", 0.0996, 0.1224, 0.6729], ["C", "4a", 0.1378, 0.011, 0.1773], ["C", "4a", 0.1503, 0.2783, 0.5034], ["C", "4a", 0.1539, 0.2295, 0.6547], ["C", "4a", 0.2047, 0.3738, 0.49], ["C", "4a", 0.2124, 0.2777, 0.7933], ["C", "4a", 0.2637, 0.4203, 0.6281], ["C", "4a", 0.2675, 0.3719, 0.7796], ["C", "4a", 0.3522, 0.2264, 0.2145], ["C", "4a", 0.3771, 0.1136, 0.6663], ["C", "4a", 0.3949, 0.0157, 0.1744], ["C", "4a", 0.4315, 0.1993, 0.6318], ["C", "4a", 0.4678, 0.06, 0.1496], ["H", "4a", 0.0327, 0.1007, 0.2267], ["H", "4a", 0.0799, 0.5077, 0.0993], ["H", "4a", 0.0803, 0.1357, 0.7813], ["H", "4a", 0.1039, 0.2436, 0.3958], ["H", "4a", 0.1784, 0.0345, 0.2983], ["H", "4a", 0.2003, 0.4116, 0.3713], ["H", "4a", 0.2147, 0.2406, 0.9113], ["H", "4a", 0.2366, 0.0447, 0.1111], ["H", "4a", 0.3073, 0.4935, 0.6196], ["H", "4a", 0.3143, 0.4082, 0.886], ["H", "4a", 0.2995, 0.27, 0.2417], ["H", "4a", 0.3201, 0.1467, 0.6855], ["H", "4a", 0.3565, 0.2611, 0.0983], ["H", "4a", 0.4094, 0.2485, 0.3103], ["H", "4a", 0.415, 0.2989, 0.6219], ["H", "4a", 0.4828, 0.16, 0.1554], ["O", "4a", 0.0241, 0.1166, 0.5337], ["O", "4a", 0.178, 0.024, 0.0576], ["O", "4a", 0.3366, 0.0928, 0.2069], ["O", "4a", 0.4414, 0.4673, 0.3852], ["S", "4a", 0.0775, 0.2454, 0.0553]], "relaxed_in": "r²SCAN+rVV10", "starting_structure": "a measured one from the Crystallography Open Database"}, "values": {"filled_shells": {"C 2p": {"electrons_per_atom": 2.7, "centre_eV": -5.36, "lower_mark_eV": -9.8, "upper_mark_eV": -1.5}, "H 1s": {"electrons_per_atom": 0.7, "centre_eV": -6.14, "lower_mark_eV": -10.1, "upper_mark_eV": -3.3}, "O 2p": {"electrons_per_atom": 4.4, "centre_eV": -4.88, "lower_mark_eV": -9.0, "upper_mark_eV": -2.0}, "S 3p": {"electrons_per_atom": 3.9, "centre_eV": -3.05, "lower_mark_eV": -7.3, "upper_mark_eV": 0.0}}, "shares_within_0.3_eV_of_the_valence_band_top_percent": {"C 2p": 49, "S 3p": 35, "O 2p": 12, "H 1s": 2, "the rest": 2}, "shares_within_0.3_eV_of_the_conduction_band_bottom_percent": {"C 2p": 75, "O 2p": 11, "H 1s": 3, "S 3p": 2, "the rest": 8}, "shares_of_the_highest_filled_state_percent": {"C 2p": 45, "S 3p": 39, "O 2p": 13, "H 1s": 1, "the rest": 2}, "shares_of_the_lowest_empty_state_percent": {"C 2p": 71, "O 2p": 12, "H 1s": 4, "S 3p": 4, "the rest": 9}}, "ground_state": {"method": "r²SCAN+rVV10", "program": "our DFT code", "energy_above_hull_meV_per_atom": 206, "magnetic_order": "none"}, "notes_on_the_results": {"notes": ["What a shell has below the lowest energy that is counted, as in the 2s bands of N, O and F, is left out, so its count can be short. That limit may run through a band here, so the marks and centres of H 1s may depend on it.", "The remaining notes are on the crystal's structure and ground state.", "Its volume ends 6% smaller than in the measured structure from which it began. The calculation leaves out thermal and zero-point expansion."]}, "run_times": {"this_property": ["Our DFT code, r²SCAN+rVV10 single point with density of states (76 atoms, 3×3×3 k-mesh, 7×7×7 k-mesh for the density of states): 8.8 min on 16 vCPUs (Intel Xeon)."]}}